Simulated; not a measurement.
{"formula": "CaSiN2", "space_group": "I-42d", "property": "refractive index and optical absorption", "method": {"name": "r²SCAN by independent particles, moved to HSE06's gap, without excitons, local fields, phonons or spin–orbit coupling", "program": "dft", "known_error": "In our tests on 54 crystals with direct gaps over 1.2 eV, it missed the refractive index measured below the gap by 3% on average, while Abbe numbers were about a quarter too high, and absorption near the edge was often only half the measured."}, "notes": ["Coordinates of k are in the reciprocal axes of the conventional cell.", "The remaining notes are on the crystal's structure and ground state.", "The gap in r²SCAN is typically 20 to 30% too narrow, by our tests."], "values": {"refractive_index_at_long_wavelengths": 2.09, "electronic_permittivity": 4.35, "refractive_index_at_589_nm": 2.13, "refractive_index_at_589_nm_by_polarisation": {"across c": 2.14, "along c": 2.12}, "birefringence_at_long_wavelengths": 0.026, "birefringence_at_589_nm": 0.024, "abbe_number": 34, "onset_of_direct_absorption_at_1_per_μm_eV": 5.58, "onset_above_band_gap_eV": 0.18, "onset_of_direct_absorption_at_10_per_μm_eV": 5.69, "direct_absorption_at_589_nm_per_μm": 0, "efficiency_of_an_ideal_solar_cell_0.5_μm_thick_by_direct_absorption_percent": 0.0}, "structure": {"cell": {"a": 5.23, "c": 7.008}, "sites": [["Ca", "4a", 0, 0, 0], ["Si", "4b", 0, 0, 0.5], ["N", "8d", 0.3534, 0.25, 0.125]], "relaxed_in": "r²SCAN", "starting_structure": "a calculated one from the Open Quantum Materials Database"}, "ground_state": {"method": "r²SCAN", "program": "dft", "energy_above_hull_meV_per_atom": 17, "magnetic_order": "none"}, "notes_on_the_results": {"notes": ["Every transition is moved up by 0.89 eV, which makes the least direct gap 5.58 eV, as in HSE06. The band gap in HSE06 is 5.40 eV, and without phonons nothing is absorbed between the two.", "The transition across r²SCAN's least direct gap, at a point near k = (0.28, 0.28, 0.45), is weak: its Kane energy 2|p|²/m is 0.03 eV, as a mean over polarisations (0.04 across c and 0.00 along c). The first transition at that point whose mean Kane energy is 1 eV or more lies 2.74 eV higher.", "The polarisations' onsets lie close together: their spread, from where one reaches 1 per μm to where all do, is 0.02 eV.", "Up to 13 eV, the mean ε₂, smoothed, has peaks of 4.8 at 6.4 eV, 6.8 at 7.9 eV, 6.7 at 8.5 eV and 5.9 at 9.1 eV.", "The onsets share the error of HSE06's gap. In our tests on crystals other than halides to which it gave 4 to 6 eV, HSE06 missed 14 measured band gaps by 0.4 eV on average, nearly always too narrow, and 28 edges of absorption by as much, either way.", "The remaining notes are on the crystal's structure and ground state.", "The crystal lies 17 meV per atom above another structure of this formula, one from our own calculations in space group P2_12_12_1."]}, "run_times": {"this_property": ["HSE06 single point with band energies (8 atoms, 75 k-points, bands at 7 k-points): 8 s on 16 vCPUs (AMD EPYC).", "r²SCAN single point with independent-particle optics, 2 runs (8 atoms, 192 k-points): 9 s (1 k-point for the optics, 25 empty bands) and 1.8 min (33 empty bands) on 4 vCPUs (AMD EPYC).", "Together these used 10 vCPU-minutes."]}}